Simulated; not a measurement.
{"material": "amorphous SiO₂/largely crystalline HfO₂ with an oxide layer of 50% Tm and 50% Y", "family": "dipole layers between amorphous silica and largely crystalline hafnia", "design": {"dopant": "Y", "codopant": "Tm", "share": 50}, "added_cations_1e14_per_cm2": {"Tm": 3.63, "Y": 3.63}, "method": "Learned potentials made this structure. NEP89 quenched the two films, and PET-MAD relaxed them, and then, with every mass set to 25 u, melted the middle of the stack at 5000 K, held it at 3200 K for 4.5 ps, cooled it to 1400 K in 9 ps and then to 100 K, and relaxed it. r²SCAN in our DFT code at 500 eV (PAW, Γ point, dipole correction) then relaxed it for up to 12 steps, towards 0.12 eV/Å. Atoms tagged 0 stayed where the potentials put them, and those tagged 2 moved as one body. The undoped stacks' and crystalline oxides' values were calculated beforehand in our DFT code, with the same PAW files. A threshold shift is the vacuum step of a blank, which is the same stack with a layer of HfO₂, less this stack's. The learned potential is poor for open 4f shells, so it melted Lu in place of Tm, and only the DFT relaxation tells the two apart. There Tm is trivalent, with its 4f electrons held in the core, so their levels are left out of the gap.", "check_against_measurements": "This method missed its check: for six elements, differences between mean shifts were 0.32 V off, where 0.25 was allowed and predicting no change gives 0.44. That supports a large change's direction, and not its size. The other quantities are unchecked. No measured shift was compared for Tm. Measured with Y alone, in other stacks: −0.14 V for 0.1 nm of its oxide, and −0.22 V for 0.7 nm (Zheng et al., IEEE Transactions on Electron Devices, 2022).", "limits": "There is no silicon channel, gate metal or fixed charge, and the layer was put at the interface by hand. The potentials have no explicit long-range electrostatics. PET-MAD's energies favour large dipoles more than r²SCAN's do, so it probably exaggerates differences between layers. The slab's free faces can set its gap. The melt's height is fixed by an assumed volume for each oxide, which the added thickness mostly repeats.", "note": "This is one small glass. Its step scatters from glass to glass by 0.6 to 1.2 V, depending on the layer, so only the mean of many is a prediction. A state's shares are as our DFT code divides it among the atoms, and another division would give other shares.", "caution": "Some of these results are doubtful; see the notes after them.", "zero_of_the_shifts": "The blank only adds HfO₂ to HfO₂, which should shift nothing, yet its vacuum step lies 0.26 ± 0.05 V from that of the stack with no layer, for an unknown cause. So the zero of these shifts is unsure by about that much, and those from the blank were mostly more negative than the measured ones.", "threshold_shift_of_all_cells_V": {"mean": -0.305, "standard_error": 0.077, "cells": 127, "mean_from_the_stack_with_no_layer": -0.043}, "r2SCAN": {"vacuum_step_hafnia_less_silica_eV": 0.611, "slab_gap_eV": 4.071, "highest_filled_state_shares": {"Si": 0.0, "O": 0.95, "Hf": 0.04, "Y": 0.01, "Tm": 0.01}, "lowest_empty_state_shares": {"Si": 0.16, "O": 0.62, "Hf": 0.01, "Y": 0.16, "Tm": 0.04}, "threshold_shift_V": -1.007, "largest_force_left_eV_per_angstrom": 0.114, "dopants": {"Tm": {"effective_coordination_number": 4.82, "oxygen_bond_angstrom": 2.191, "share_of_its_oxygens_on_Si": 0.42, "share_of_its_oxygens_on_Hf": 0.68}, "Y": {"effective_coordination_number": 5.52, "oxygen_bond_angstrom": 2.264, "share_of_its_oxygens_on_Si": 0.43, "share_of_its_oxygens_on_Hf": 0.62}}, "Si_O_Si_bridges": 41, "oxygens_on_one_Si": 14, "O_O_bonds": 0}, "structure_from_the_learned_potentials": {"cell_angstrom": [10.5, 10.5, 30.0], "elements": "Si O O Si Si Si Si O O Si Si O Si O O O O O O Si O O Si O O O O Si O Si O Si O O O O O O Si O O O Si O Si O Si Si O Si O Si Si O O Si O O O O O O O Si O Si O O O O O O O O O O Hf O O O O O O Hf Hf O Hf Hf Hf Hf O Hf O O Hf Hf Hf O O O O O O Hf Hf O O O O O O O Hf O O Hf O O O O O Hf O Hf O O O O O O O Hf O Hf O Hf Hf O O O Hf O Hf Hf O O O O Y Y Tm O O O Tm O Tm O O Y O Tm O Y", "tags": "11100111110010101000110110011010100010101011100001110010100110110111010111121121121111111211121121112122112111212211122121112212122112112111221111111111111111111111", "positions_angstrom": [[9.727, 0.643, 11.035], [5.462, 2.19, 12.684], [2.264, 6.94, 13.888], [3.596, 3.694, 6.548], [5.059, 10.08, 8.368], [5.443, 3.992, 9.048], [1.762, 8.033, 12.768], [5.979, 2.684, 9.873], [8.906, 9.091, 14.513], [10.114, 9.954, 13.873], [6.963, 6.134, 8.135], [6.933, 4.547, 8.426], [4.571, 0.903, 12.93], [4.485, 0.013, 5.157], [1.17, 2.846, 13.344], [4.47, 0.942, 7.672], [1.01, 9.145, 13.666], [0.477, 1.61, 7.815], [4.698, 9.013, 7.22], [1.615, 8.083, 7.007], [2.312, 5.891, 10.218], [10.258, 6.269, 9.28], [4.222, 6.594, 6.501], [0.637, 7.454, 11.68], [8.261, 1.362, 10.983], [10.227, 4.294, 7.157], [6.672, 10.283, 8.534], [4.382, 8.969, 11.22], [7.131, 0.971, 15.594], [5.058, 1.201, 6.154], [9.527, 10.22, 12.364], [3.952, 9.093, 5.756], [9.96, 10.379, 9.631], [4.401, 7.62, 5.22], [2.312, 8.982, 5.797], [0.42, 6.954, 6.934], [0.624, 1.46, 11.236], [8.428, 6.353, 7.433], [1.89, 4.308, 10.461], [5.656, 6.439, 7.243], [10.249, 0.778, 14.807], [4.059, 3.789, 8.095], [1.834, 2.099, 12.131], [2.679, 3.149, 11.193], [7.632, 2.545, 10.02], [4.502, 2.638, 5.704], [7.608, 0.792, 7.635], [0.862, 3.185, 7.632], [8.03, 2.126, 8.507], [5.975, 6.28, 10.823], [6.613, 8.696, 15.645], [0.758, 6.316, 10.541], [9.959, 5.845, 7.673], [2.048, 3.235, 6.532], [7.867, 2.909, 17.196], [10.395, 0.1, 8.068], [6.917, 6.863, 9.596], [1.39, 3.783, 9.058], [3.802, 5.15, 5.899], [4.33, 9.612, 9.734], [5.197, 10.071, 12.121], [8.996, 0.065, 7.206], [9.424, 2.92, 19.886], [2.622, 9.847, 16.724], [0.916, 9.347, 7.808], [3.222, 5.606, 14.369], [8.35, 3.84, 10.59], [5.158, 7.579, 11.331], [6.688, 1.162, 6.319], [2.914, 8.697, 11.859], [2.917, 7.122, 7.415], [4.903, 0.327, 14.415], [3.564, 5.032, 20.047], [1.498, 3.22, 20.037], [3.942, 4.964, 13.121], [6.7, 0.241, 24.843], [5.136, 1.385, 16.247], [3.73, 10.438, 20.782], [8.63, 6.017, 23.202], [5.017, 5.153, 10.117], [5.563, 9.634, 18.422], [9.894, 3.977, 22.461], [3.053, 0.74, 16.002], [7.501, 9.787, 19.087], [0.248, 3.361, 18.315], [9.64, 4.983, 17.874], [8.513, 7.914, 16.245], [5.602, 5.519, 19.939], [0.152, 2.292, 21.433], [5.228, 5.817, 23.712], [9.105, 7.412, 21.038], [5.586, 2.141, 21.846], [4.491, 2.005, 18.034], [3.541, 9.409, 23.67], [4.757, 8.902, 20.105], [10.296, 5.89, 21.968], [7.567, 7.595, 22.496], [2.121, 2.936, 17.62], [3.457, 8.522, 16.439], [4.421, 7.23, 19.056], [6.613, 4.819, 24.686], [7.695, 5.273, 19.715], [0.333, 7.518, 22.966], [5.46, 9.86, 23.652], [2.258, 6.682, 19.716], [9.357, 9.848, 20.007], [7.374, 2.684, 22.753], [6.068, 6.202, 21.89], [2.447, 10.269, 18.327], [5.992, 3.55, 20.353], [1.952, 2.48, 22.587], [1.114, 8.413, 19.948], [2.705, 0.552, 22.415], [6.026, 7.888, 23.822], [6.634, 8.59, 20.731], [9.107, 6.539, 19.081], [7.371, 6.295, 16.144], [6.346, 0.273, 22.035], [4.586, 4.104, 22.689], [1.259, 0.746, 20.606], [3.474, 6.549, 24.214], [2.902, 3.999, 21.675], [2.211, 4.705, 15.297], [9.002, 1.325, 16.452], [8.509, 9.275, 23.114], [9.853, 0.809, 22.558], [1.068, 9.372, 16.501], [8.865, 2.404, 24.792], [0.505, 4.846, 11.324], [1.801, 5.643, 22.18], [4.421, 1.295, 23.239], [7.566, 3.153, 19.15], [7.214, 1.235, 19.434], [8.142, 0.933, 23.673], [0.369, 5.792, 19.999], [10.19, 9.283, 21.814], [8.267, 4.06, 23.887], [3.825, 2.352, 20.797], [3.406, 7.672, 21.277], [5.589, 5.161, 17.986], [2.424, 7.676, 22.97], [1.419, 9.607, 22.718], [0.315, 9.707, 18.544], [2.836, 1.616, 19.235], [2.198, 6.096, 17.82], [7.955, 4.031, 13.986], [8.756, 9.985, 17.372], [10.472, 1.276, 17.994], [1.588, 2.427, 15.355], [3.768, 4.413, 17.159], [8.712, 4.722, 15.891], [4.851, 3.123, 15.478], [2.974, 1.022, 12.615], [4.308, 6.039, 15.512], [6.877, 9.966, 14.145], [6.766, 5.653, 12.081], [1.283, 7.137, 16.218], [9.892, 6.555, 15.378], [10.162, 7.772, 17.73], [8.828, 4.868, 12.286], [10.232, 3.061, 16.201], [5.767, 4.022, 13.61], [7.641, 7.786, 18.259], [5.418, 7.377, 16.954]]}, "structure_after_r2SCAN": {"cell_angstrom": [10.5, 10.5, 30.0], "elements": "Si O O Si Si Si Si O O Si Si O Si O O O O O O Si O O Si O O O O Si O Si O Si O O O O O O Si O O O Si O Si O Si Si O Si O Si Si O O Si O O O O O O O Si O Si O O O O O O O O O O Hf O O O O O O Hf Hf O Hf Hf Hf Hf O Hf O O Hf Hf Hf O O O O O O Hf Hf O O O O O O O Hf O O Hf O O O O O Hf O Hf O O O O O O O Hf O Hf O Hf Hf O O O Hf O Hf Hf O O O O Y Y Tm O O O Tm O Tm O O Y O Tm O Y", "tags": "11100111110010101000110110011010100010101011100001110010100110110111010111121121121111111211121121112122112111212211122121112212122112112111221111111111111111111111", "positions_angstrom": [[9.679, 0.67, 11.01], [5.294, 2.274, 12.64], [2.124, 6.992, 13.862], [3.596, 3.694, 6.548], [5.059, 10.08, 8.368], [5.436, 4.006, 9.053], [1.67, 8.108, 12.759], [5.952, 2.682, 9.849], [8.757, 9.137, 14.453], [9.995, 9.997, 13.866], [6.963, 6.134, 8.135], [6.933, 4.547, 8.426], [4.43, 0.973, 12.899], [4.485, 0.013, 5.157], [1.053, 2.884, 13.319], [4.47, 0.942, 7.672], [0.91, 9.204, 13.667], [0.477, 1.61, 7.815], [4.698, 9.013, 7.22], [1.615, 8.083, 7.007], [2.262, 5.936, 10.201], [10.236, 6.298, 9.262], [4.222, 6.594, 6.501], [0.578, 7.536, 11.634], [8.19, 1.334, 10.949], [10.227, 4.294, 7.157], [6.672, 10.283, 8.534], [4.322, 9.008, 11.218], [6.932, 1.016, 15.579], [5.058, 1.201, 6.154], [9.509, 10.256, 12.327], [3.952, 9.093, 5.756], [9.953, 10.382, 9.622], [4.401, 7.62, 5.22], [2.312, 8.982, 5.797], [0.42, 6.954, 6.934], [0.53, 1.566, 11.166], [8.428, 6.353, 7.433], [1.837, 4.358, 10.464], [5.656, 6.439, 7.243], [10.081, 0.828, 14.787], [4.059, 3.789, 8.095], [1.731, 2.156, 12.106], [2.62, 3.211, 11.213], [7.601, 2.546, 10.016], [4.502, 2.638, 5.704], [7.608, 0.792, 7.635], [0.862, 3.185, 7.632], [8.03, 2.126, 8.507], [5.94, 6.324, 10.813], [6.43, 8.725, 15.604], [0.714, 6.368, 10.538], [9.959, 5.845, 7.673], [2.048, 3.235, 6.532], [7.702, 2.973, 17.169], [10.395, 0.1, 8.068], [6.895, 6.881, 9.581], [1.39, 3.783, 9.058], [3.802, 5.15, 5.899], [4.293, 9.626, 9.716], [5.109, 10.131, 12.114], [8.996, 0.065, 7.206], [9.167, 2.953, 19.848], [2.396, 9.87, 16.699], [0.916, 9.347, 7.808], [3.064, 5.654, 14.35], [8.308, 3.834, 10.61], [5.115, 7.627, 11.298], [6.688, 1.162, 6.319], [2.86, 8.739, 11.865], [2.917, 7.122, 7.415], [4.725, 0.41, 14.384], [3.321, 5.039, 20.01], [1.243, 3.249, 20.016], [3.8, 5.028, 13.1], [6.436, 0.26, 24.801], [4.931, 1.411, 16.244], [3.473, 10.463, 20.736], [8.366, 6.037, 23.161], [5.002, 5.177, 10.102], [5.322, 9.665, 18.363], [9.63, 3.996, 22.42], [2.856, 0.758, 15.984], [7.265, 9.815, 19.031], [0.018, 3.407, 18.308], [9.448, 5.047, 17.834], [8.312, 7.94, 16.185], [5.356, 5.544, 19.926], [-0.116, 2.321, 21.407], [4.964, 5.837, 23.671], [8.845, 7.43, 20.997], [5.321, 2.164, 21.81], [4.271, 2.047, 18.009], [3.276, 9.428, 23.629], [4.501, 8.932, 20.044], [10.03, 5.91, 21.935], [7.302, 7.615, 22.455], [1.895, 2.98, 17.602], [3.228, 8.542, 16.412], [4.178, 7.248, 19.02], [6.348, 4.838, 24.645], [7.468, 5.308, 19.68], [0.068, 7.538, 22.925], [5.196, 9.879, 23.611], [2.014, 6.688, 19.691], [9.108, 9.846, 19.964], [7.11, 2.703, 22.711], [5.819, 6.219, 21.85], [2.214, 10.301, 18.293], [5.742, 3.58, 20.321], [1.688, 2.5, 22.546], [0.889, 8.423, 19.866], [2.44, 0.572, 22.373], [5.762, 7.907, 23.781], [6.372, 8.611, 20.664], [8.874, 6.583, 19.045], [7.173, 6.32, 16.095], [6.081, 0.292, 21.994], [4.322, 4.124, 22.648], [0.997, 0.779, 20.551], [3.209, 6.568, 24.173], [2.639, 4.022, 21.647], [2.02, 4.775, 15.261], [8.805, 1.371, 16.422], [8.244, 9.294, 23.072], [9.588, 0.828, 22.516], [0.84, 9.415, 16.46], [8.601, 2.424, 24.75], [0.447, 4.902, 11.308], [1.537, 5.663, 22.138], [4.156, 1.314, 23.197], [7.311, 3.194, 19.111], [6.976, 1.265, 19.368], [7.878, 0.953, 23.632], [0.124, 5.82, 19.97], [9.92, 9.306, 21.798], [8.002, 4.08, 23.846], [3.562, 2.372, 20.769], [3.16, 7.692, 21.243], [5.394, 5.187, 17.967], [2.159, 7.696, 22.929], [1.155, 9.627, 22.677], [0.079, 9.741, 18.506], [2.592, 1.646, 19.21], [1.977, 6.106, 17.793], [7.82, 4.012, 13.95], [8.539, 10.025, 17.327], [10.236, 1.32, 17.969], [1.416, 2.476, 15.353], [3.553, 4.456, 17.164], [8.538, 4.757, 15.87], [4.62, 3.14, 15.455], [2.842, 1.04, 12.545], [4.156, 6.057, 15.491], [6.694, 9.994, 14.111], [6.715, 5.717, 12.084], [1.076, 7.154, 16.188], [9.683, 6.578, 15.288], [9.934, 7.788, 17.661], [8.752, 4.881, 12.318], [10.048, 3.103, 16.167], [5.61, 4.071, 13.662], [7.415, 7.821, 18.187], [5.235, 7.416, 16.938]]}, "notes_on_the_results": {"known_limit": "Where our DFT code holds a lanthanide's 4f shell in the core, it uses pslibrary's PAW files with an added f projector. That projector was set by agreement with VASP, so a repeat in VASP isn't wholly independent. "}, "run_times": ["melt and quench of 2 cells with the learned potential PET-MAD, 64 runs (164 atoms): 2,358 to 5,002 s each on 4 vCPUs (AMD EPYC, Intel Xeon).", "r²SCAN relaxation in our DFT code, 128 runs (164 atoms): 153 to 1,364 s each on 16 vCPUs (AMD EPYC, Intel Xeon).", "HSE06 single point in our DFT code, 4 runs (164 atoms): 832 to 1,126 s each on 16 vCPUs (AMD EPYC, Intel Xeon)."]}